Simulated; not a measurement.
{"formula": "K2AcIO6", "space_group": "Fm-3m", "property": "Bader charges", "method": {"name": "r²SCAN, with Bader's analysis of the density", "program": "our DFT code", "known_error": "In our tests on over 100 crystals, our DFT code's and VASP's mean charges of an element differed by 0.01 e in the median, and by about 0.3 e at most, in perchlorates, where our DFT code's match a calculation with all the electrons."}, "notes": ["A Bader charge is not an oxidation state: in a salt it's usually smaller, and in an alloy it also counts how the atoms share the space.", "Our own script averages the atoms' charges, and gives any maximum of the density on a bond between two like atoms of a non-metal or metalloid to those atoms.", "The values leave out spin–orbit coupling.", "The remaining notes are on the crystal's structure and ground state.", "The gap in r²SCAN is typically 20 to 30% too narrow, by our tests."], "values": {"mean_charges_e": {"K": 0.86, "Ac": 2.33, "I": 3.67, "O": -1.29}, "mean_basin_volumes_Å3": {"K": 19.0, "Ac": 21.2, "I": 8.3, "O": 15.6}}, "structure": {"cell": {"a": 8.64}, "sites": [["K", "8c", 0.25, 0.25, 0.25], ["Ac", "4a", 0, 0, 0], ["I", "4b", 0.5, 0.5, 0.5], ["O", "24e", 0.2819, 0, 0]], "relaxed_in": "r²SCAN", "starting_structure": "a calculated one from the Alexandria database"}, "ground_state": {"method": "r²SCAN", "program": "our DFT code", "energy_above_hull_meV_per_atom": 0, "magnetic_order": "none"}, "run_times": {"this_property": ["Our DFT code, r²SCAN single point with Bader charges (10 atoms, 6×6×6 k-mesh): 17 s on 4 vCPUs (Intel Xeon)."]}}